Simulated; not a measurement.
{"film": "amorphous In–Ga oxide (In:Ga = 1:5)", "defect": "an oxygen vacancy", "method": "Plane-wave PAW DFT in VASP 6.6.1, with the potentials In_d, Ga_d_GW, Zn, O and H, at 450 eV, in a periodic amorphous cell of about 72 metal atoms, made self-consistent at the one k-point (¼, ¼, ¼). Each run begins with a rough one in PBEsol, which in a charged cell gives a BRMIX warning, as it starts from neutral atoms. Every run is a single point at a structure that r²SCAN relaxed in our DFT code, in a cell that a learned potential had quenched. A defect's structure is a minimum from a search about one site. It needn't be the lowest there, nor its charge the stable one. The cell has one defect for about 100 O, and a uniform background cancels any charge. Its O are matched to the perfect film's by the least movement, which also names any vacant site, and a distance from the defect is from the nearest of that site and its H. r²SCAN and LAK are meta-GGAs, and HSE06 is a screened hybrid. A hyperfine coupling, as ESR or ENDOR sees it, is between the cell's one unpaired electron and a nucleus, with the atoms at rest, scalar relativity and no spin–orbit coupling. It has an isotropic (Fermi contact) part and a dipolar one, and its principal values include both. The core's polarisation is included for O, and left out for the metals. The nuclear g-factors are 5.586 for ¹H, −0.758 for ¹⁷O, 1.231 for ¹¹⁵In, 1.344 for ⁶⁹Ga and 0.350 for ⁶⁷Zn, from PySCF's table. An atom's spin is that within its own sphere, so the atoms' spins add up to less than one, and H's small sphere holds only about 37% of a neutral H atom's. The spread is the share of the atoms over which the spin lies, by the participation ratio of their spins' sizes. The pattern's standard deviation is that in field of all the ESR lines together, resolved splittings included, from the couplings of all the cell's In, Ga and H, taken as those isotopes, over all directions, at a g of 2 and in a much greater field. It isn't one line's width, and where one nucleus gives most of it, ESR may see separate lines. In, Ga and Zn count as bonded to O within 2.65, 2.35 and 2.5 Å, and to H within 2.45, 2.2 and 2.25, and H to O within 1.3.", "film's_making": "The film is modelled by 8 cubic, periodic and stoichiometric cells of 180 atoms, with no surface and no hydrogen of their own. A learned potential cooled each from a melt, at 10 K/ps from 1,900 to 700 K, at no pressure. r²SCAN relaxed the cells to zero pressure, though a cube keeps a shear stress of about 1 GPa, and aged them: it put a vacancy (neutral, and +2) or a proton at each O, or a hydride beside each metal atom, relaxed, undid that and relaxed again, and kept any form that was over 0.04 eV lower with no O–O or metal–metal bond. A wider search can still find lower ones. A sputtered or ALD film isn't made so, and its structure may differ.", "known_errors": "Such a form is almost never the stable one, and many sites have none. Of about 2,100, 99% lay over the mean of the two neighbouring charges in HSE06, and a neutral H atom by 1.7 to 3.2 eV. In eight small radicals in r²SCAN, each element's largest principal values were on average within 3% of those of PySCF with all electrons. In another, whose spin lies in a p orbital of O, r²SCAN's isotropic part there was 50% too large, and HSE06's 4%. At a Zn with spin in its d shell, the core's term that is left out can exceed the isotropic coupling. In six defects' cells in r²SCAN, four k-points moved the largest isotropic coupling by at most 3%, though in three the gap closed, so a larger cell, which wasn't tried, might not hold the electron so. LAK's and HSE06's values are at r²SCAN's structure, and would differ at their own. No second code has repeated a film.", "lab_check": "Against the largest principal values at ten nuclei, of interstitial Zn in ZnSe, H in CaF₂, muonium in MgO and the radicals ZnH, GaO and InO, HSE06's median miss was 5%, with eight within 30%, which passes our bars of 15% and three quarters. r²SCAN's was 5%, and LAK's 6%. But the only Ga and In among them, in GaO and InO, were 46 and 68% too small in HSE06, 30 and 44% in r²SCAN, and 10 and 12% in LAK. We found no measured coupling of a vacancy, or in a film.", "series": "Hyperfine couplings: oxygen vacancies in amorphous In–Ga oxide (In:Ga = 1:5)", "cell": {"name": "cell 8, site 111", "atoms_with_no_defect": "In12 Ga60 O108", "side_Å": 12.98, "film's_density_g/cm³": 5.5}, "charge": "+1", "metals_about_the_vacant_site_in_the_perfect_film": "Ga3", "atoms_within_4_Å_of_the_defect_or_described_below,_by_their_numbers_in_this_cell,_xyz_in_Å": "the vacant site: 0.00 0.00 0.00; Ga 24: -1.50 -0.38 -0.02; O 159: 0.90 0.43 1.45; O 119: 1.82 0.95 -1.22; Ga 45: 0.29 1.86 -1.54; O 131: -1.80 -0.28 -1.86; Ga 28: 1.25 -1.40 1.96; Ga 39: 2.61 0.74 0.49; O 113: -2.47 0.88 0.99; O 115: 0.85 -2.65 0.55; O 155: -1.40 2.41 -1.12; O 75: -2.31 -2.02 0.45; Ga 63: 0.46 1.92 2.45; O 152: -0.51 -1.40 2.79; O 147: -0.11 3.06 1.14; O 80: 2.96 -0.97 1.19; Ga 67: -1.97 2.67 0.68; Ga 65: -1.01 0.12 -3.49; In 4: -0.95 -3.51 -0.23; O 102: -0.18 1.79 -3.41; O 121: -1.13 1.53 3.40; O 174: 2.86 2.31 1.55; In 1: -3.79 -0.37 -2.63; Ga 47: -3.71 -2.40 1.60", "about_this_form": ["In r²SCAN this form's highest filled level lies over the conduction edge or within 0.6 eV of it, so in a larger cell the band may take its electrons."], "electrons": "one more than O²⁻, OH⁻, H⁻ and H₂ need", "energy_over_the_mean_of_the_two_neighbouring_charges'_forms_in_HSE06_in_dft,_which_is_positive_if_this_form_is_never_the_stable_one_eV": 0.6, "spin's_spread": {"r²SCAN": 0.029, "LAK": 0.029, "HSE06": 0.025}, "atom_with_the_most_spin_in_its_sphere": {"r²SCAN": "Ga 24", "LAK": "Ga 24", "HSE06": "Ga 24"}, "nuclei,_which_are_any_H_and_the_atoms_with_the_most_spin_or_contact_density": [{"nucleus": "⁶⁹Ga of atom 24", "neighbours": "O at 1.87, 1.88 and 1.88 Å; nearest metal Ga at 3.12 Å", "from_the_defect_Å": 1.55, "in_the_perfect_film": "O at 1.81, 1.82, 1.84 and 1.88 Å; nearest metal Ga at 3.03 Å", "moved_from_there_Å": 0.32, "spin_in_s,_p_and_d": {"r²SCAN": "0.171 0.101 0.000", "LAK": "0.181 0.102 -0.002", "HSE06": "0.185 0.104 0.003"}, "isotropic_coupling_MHz": {"r²SCAN": 3420, "LAK": 3661, "HSE06": 3647}, "principal_values_MHz": {"r²SCAN": [3360, 3361, 3540], "LAK": [3593, 3595, 3795], "HSE06": [3583, 3584, 3775]}}, {"nucleus": "¹⁷O of atom 131", "neighbours_(and_how_many_O_each_metal_has)": "Ga at 1.85 Å (4 O), Ga at 1.87 Å (3 O), In at 2.14 Å (6 O)", "from_the_defect_Å": 2.6, "in_the_perfect_film": "Ga at 1.81 Å (4 O), Ga at 1.85 Å (4 O), In at 2.08 Å (6 O)", "moved_from_there_Å": 0.27, "spin_in_s,_p_and_d": {"r²SCAN": "0.013 0.045 0.000", "LAK": "0.013 0.051 0.000", "HSE06": "0.014 0.045 0.000"}, "isotropic_coupling_MHz": {"r²SCAN": -120, "LAK": -120, "HSE06": -130}, "principal_values_MHz": {"r²SCAN": [-110, -111, -138], "LAK": [-110, -110, -139], "HSE06": [-119, -120, -149]}}, {"nucleus": "¹⁷O of atom 159", "neighbours_(and_how_many_O_each_metal_has)": "Ga at 1.85 Å (4 O), Ga at 1.93 Å (5 O), Ga at 1.99 Å (5 O)", "from_the_defect_Å": 1.76, "in_the_perfect_film": "Ga at 1.82 Å (4 O), Ga at 1.92 Å (5 O), Ga at 2.02 Å (5 O)", "moved_from_there_Å": 0.95, "spin_in_s,_p_and_d": {"r²SCAN": "0.007 0.030 0.000", "LAK": "0.007 0.035 0.000", "HSE06": "0.007 0.028 0.000"}, "isotropic_coupling_MHz": {"r²SCAN": -60.8, "LAK": -66.2, "HSE06": -62.5}, "principal_values_MHz": {"r²SCAN": [-54.6, -54.6, -73.0], "LAK": [-59.5, -59.6, -79.7], "HSE06": [-56.5, -56.6, -74.4]}}, {"nucleus": "⁶⁹Ga of atom 47", "neighbours": "O at 1.81, 1.86, 1.88 and 1.89 Å; nearest metal Ga at 3.04 Å", "from_the_defect_Å": 4.7, "in_the_perfect_film": "O at 1.82, 1.86, 1.88 and 1.90 Å; nearest metal Ga at 3.05 Å", "moved_from_there_Å": 0.08, "spin_in_s,_p_and_d": {"r²SCAN": "0.011 0.006 0.000", "LAK": "0.010 0.006 0.000", "HSE06": "0.010 0.006 0.001"}, "isotropic_coupling_MHz": {"r²SCAN": 212, "LAK": 191, "HSE06": 194}, "principal_values_MHz": {"r²SCAN": [208, 209, 220], "LAK": [187, 188, 199], "HSE06": [190, 190, 202]}}, {"nucleus": "¹¹⁵In of atom 1", "neighbours": "O at 2.10, 2.14, 2.16, 2.16, 2.17 and 2.34 Å; nearest metal Ga at 2.95 Å", "from_the_defect_Å": 4.62, "in_the_perfect_film": "O at 2.08, 2.09, 2.16, 2.18, 2.19 and 2.34 Å; nearest metal Ga at 2.97 Å", "moved_from_there_Å": 0.2, "spin_in_s,_p_and_d": {"r²SCAN": "0.011 0.004 0.001", "LAK": "0.011 0.004 0.001", "HSE06": "0.011 0.004 0.001"}, "isotropic_coupling_MHz": {"r²SCAN": 340, "LAK": 295, "HSE06": 317}, "principal_values_MHz": {"r²SCAN": [335, 336, 349], "LAK": [289, 290, 305], "HSE06": [312, 312, 327]}}, {"nucleus": "¹¹⁵In of atom 4", "neighbours": "O at 2.13, 2.14, 2.16, 2.17, 2.22 and 2.43 Å; nearest metal Ga at 3.06 Å", "from_the_defect_Å": 3.64, "in_the_perfect_film": "O at 2.12, 2.13, 2.20, 2.23, 2.25 and 2.30 Å; nearest metal Ga at 3.08 Å", "moved_from_there_Å": 0.27, "spin_in_s,_p_and_d": {"r²SCAN": "0.004 0.001 0.000", "LAK": "0.003 0.000 0.000", "HSE06": "0.004 0.001 0.000"}, "isotropic_coupling_MHz": {"r²SCAN": 130, "LAK": 97, "HSE06": 126}, "principal_values_MHz": {"r²SCAN": [128, 129, 134], "LAK": [95, 96, 101], "HSE06": [123, 124, 130]}}], "ESR_pattern's_standard_deviation_mT": {"whole": {"r²SCAN": 143.0, "LAK": 150.5, "HSE06": 150.5}, "without_the_nucleus_that_adds_most": {"r²SCAN": 42.3, "LAK": 35.4, "HSE06": 37.7}}, "run_times": ["r²SCAN single point with spin, and hyperfine couplings, in VASP (179 atoms): 1,751 s on 16 vCPUs (AMD EPYC).", "LAK single point with spin, and hyperfine couplings, in VASP (179 atoms): 2,695 s on 16 vCPUs (AMD EPYC).", "HSE06 single point with spin, and hyperfine couplings, in VASP (179 atoms): 3,388 s on 32 vCPUs (Intel Xeon)."]}